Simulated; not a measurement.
{"subject": "A step of wet etching: the Zn–O bond of Zn(OH)(H₂O)₂–OGa(OH)₂(H₂O), attacked in water by H₃PO₄, with 3 further water molecules", "context": "The cluster is a free molecule that stands for one site of an oxide of In, Ga, Zn or Sn, such as IGZO or ITO, with no lattice to hold it. A metal starts with at most four neighbours here, fewer than it has in many solids, and so may react far more easily than its film. Its levels include its uptake of water, which is taken to be fast, so they aren't like for like with a nonmetal's. It can take up only the case's own few waters, which it shares with any second metal, so it may still have too few. The etchant is met in hot phosphoric acid. Clusters and etchants are crossed systematically, so this needn't be a workable etch, and one step's rate isn't a film's etch rate.", "cluster_smiles": "[OH][Ga]([OH])(<-[OH2])[O:2][Zn:1]([OH])(<-[OH2])<-[OH2]", "etchant_smiles": "[OH:3]P(O)(O)=O", "numbered_atoms": "1 is the centre, 2 leaves it, and 3 or an atom like it attacks. Protons on N, O, S and halogens are free to move, so the names are of the starting forms.", "total_charge": 0, "method": {"search": "A learned potential (OrbMol-v2), with a correction for the solvent that we fitted to DFT, searched at random for the complexes, intermediates and saddles, with protons passing directly or by way of the other molecules. It kept only paths on which the named etchant breaks the named bond, though a water may bind the centre too, and which leave the cluster's other bonds whole. So an attack by another of the molecules, on another bond or on a capping group may be faster. It also left out structures with a further bridge to a metal, which can be much lower. Most of that search ran on a quicker network that we taught to copy the potential, which then refined the lowest. A second search tried more of the waters on each metal, and other ways of sharing them and their protons, at the minima and saddles of the likelier paths, and a third did so again at those that then seemed to decide the barrier. DFT converged those that seemed clearly lower, and ωB97M-V chose among them. B3LYP-D4 binds each of a metal's ligands about 10 kJ/mol more weakly than ωB97M-V. That, and its liking for H₃O⁺, were then allowed for in choosing those forms, the paths and the side wells. All structures are closed shells, so no path by way of radicals, or of the solid's own electrons and holes, was searched.", "structures_and_vibrations": "B3LYP-D4 in PySCF, in a C-PCM continuum of water with SMD's radii (but at least 2 Å for metals), then converged the lowest candidates, followed each saddle downhill to both its ends by relaxations in short steps, and gave the vibrations, by differences of its forces. Its basis is def2-SVP on H to F, and def2-TZVP on heavier atoms without the main groups' f functions, with diffuse functions on N, chalcogens and halogens. Every structure, vibration and energy here is from DFT or beyond. ", "energies": "Final energies are single points by PySCF, in the def2-TZVPD basis with density fitting, in SMD's continuum of water at 25 °C, with SMD18's radii for Br and I and at least 2 Å for each metal. Elements past Kr have def2's scalar-relativistic core potentials, and there is no other relativity, no spin–orbit coupling and no counterpoise correction. The second continuum is C-PCM, with 1.2 times the van der Waals radii (1.32 Å for H, and at least 2.4 Å for metals) and no surface tensions. The values in a vacuum are on the same structures. There most ions with two or more negative charges don't bind their last electrons, which only the basis holds in. CCSD(T) is a composite estimate of its basis limit in a vacuum, with ωB97M-V's solvation energy added: Hartree–Fock in quadruple zeta, MP2's correlation extrapolated from triple and quadruple zeta (both by PySCF), and Psi4's DLPNO-CCSD(T) less its local MP2 in triple zeta, with its normal cut-offs, but for a tight one on pairs and looser ones on triples. The bases are jun-cc-pV(n+d)Z for H, B to F and Al to Cl, cc-pwCVnZ for the d block, and aug-cc-pwCVnZ less its highest diffuse shell for the heavier p block, with core potentials from Cu on. The d block's outer cores and the heavier p block's d shells are correlated, and other cores are frozen. On 14 small reactions of ours, the local approximation was 0.014 eV (0.6% of their mean size) from canonical CCSD(T) on average, and at most 0.04 eV (3%), and bound every complex a little too weakly.", "charges_and_bond_orders": "Charges, Wiberg's bond orders (both in intrinsic atomic orbitals) and frontier levels are ωB97M-V's in SMD. Atoms are numbered by their lines in that point's own structure, and angles are in degrees.", "free_energies": "A free energy adds to each method's energy the zero-point and thermal terms of a rigid rotor and harmonic oscillator, with Grimme's free-rotor entropy for soft modes, at 1 mol/L. Each state is the lowest arrangement that was found for it, with no symmetry number or entropy of conformers, so values are for one bond. Changes of conformer and of hydrogen bonds, the moves of protons away from an intermediate's centre or within the reactants' and products' complexes, and a metal's uptake of water are all taken to be fast.", "barriers_and_rates": "The barrier is the largest rise in free energy along the path, from the separate reactants, their complex, or any intermediate that is reached before that rise's top. B3LYP-D4, with estimated thermal terms, judges which minima off the path are so reached. But where such a minimum seemed deep enough to raise the barrier, and its way in lay within about 30 kJ/mol of that top, ωB97M-V at 25 °C settles it for all methods. Every method's barrier is along the path that is lowest by ωB97M-V, which needn't be its own lowest. Rates are Eyring's, with no tunnelling or recrossing. The continuum is that of pure water at 25 °C at every temperature, which is a rough stand-in for a hot or concentrated bath, and its own entropy is counted in the energy. Bringing molecules together costs a gas's entropy here, so a barrier from the separate reactants probably grows too fast with temperature, by roughly 15 kJ/mol in 100 K, and these rates give no reliable activation energy."}, "known_errors": "These calculations missed their check against measurements, in every method. On 31 measured rates of molecules in water, ωB97M-V's barriers are 13 kJ/mol (17%) off on average, which is over a hundredfold in rate. It orders 49 of 53 clearly different pairs of molecules' rates rightly, but its differences are about as far off as the measured ones are large. Against 19 etch rates of Si, Ge and their compounds, each taken as one site's barrier, it's 27 kJ/mol (30%) off, and orders only 16 of 21 clear pairs rightly, so it doesn't predict selectivities. Its 22 activation energies are 30 kJ/mol (51%) too low on average. No molecule tested an oxidation, fluoride's attack on Si, or any bond of Si or Ge but Si–O, and nothing tested HfO₂, ZrO₂, a low-k film or any III–V compound but AlN. For metals, ωB97M-V's barriers are 15 kJ/mol (29%) too low on average for eight exchanges on dissolved Al and Ga. Against nine etch rates of metals' oxides they are 44 (54%) too low, and order only 8 of 14 clear pairs rightly. In our own tests, three new searches in place of the one, with an earlier and less thorough way of following them up, moved 102 barriers by 4 kJ/mol (6%) on average, 13 of them by over 10, and by at most 26. Converging and vibrating the structures again in a triple-zeta basis on every atom moved 21 smaller cases' barriers by 1.2 kJ/mol (1.4%) on average, and by at most 4. The forces leave out the grid's response. Adding it, on a finer grid, moved 34 structures' free energies by 0.3 kJ/mol on average (0.4% of a typical barrier), and by at most 3.", "separate_reactants": {"about": "The zero of every level is the cluster alone at 1 mol/L, and the etchant together with its waters at 1 mol/L, each in the continuum. The cluster's form has OH(Ga) and OH(Ga)(Zn) in place of the named form's O(Ga)(Zn) and OH₂(Ga), since none was found that is clearly lower by ωB97M-V. Its metal has taken up no more water there, so the other levels include any that it then binds.", "cluster": {"centre": "Zn2", "centre's_charge": 1.56, "centre's_neighbours": [{"atoms": "Zn2–O5", "group": "OH(Ga), which leaves", "length_ang": 2.011, "bond_order": 0.14, "charge": -0.97, "hydrogen_bonds_accepted": 0}, {"atoms": "Zn2–O1", "group": "OH", "length_ang": 1.886, "bond_order": 0.29, "charge": -1.19, "hydrogen_bonds_accepted": 0, "angle_from_the_leaving_atom": 126}, {"atoms": "Zn2–O3", "group": "OH₂", "length_ang": 2.064, "bond_order": 0.13, "charge": -0.84, "hydrogen_bonds_accepted": 0, "angle_from_the_leaving_atom": 96}, {"atoms": "Zn2–O4", "group": "OH₂", "length_ang": 2.059, "bond_order": 0.12, "charge": -0.85, "hydrogen_bonds_accepted": 0, "angle_from_the_leaving_atom": 97}], "highest_filled_eV": -10.347, "lowest_empty_eV": 0.293}, "etchant_with_its_waters": {"molecules": "H₃PO₄ + 3 H₂O", "highest_filled_eV": -11.023, "imaginary_modes_counted_as_real_per_cm": ["14i"]}}, "mechanism": "binding first: the metal takes a new group, beside its waters or in place of one, and the bond breaks afterwards", "lowest_path_found": [{"point": "the reactants' complex", "molecules": "GaZnH₁₄O₉⁺ + H₂PO₄⁻ + H₂O", "free_energy_at_25_C_kJ_per_mol": {"ωB97M-V": -57.9, "PBE0-D3(BJ)": -52.2, "r²SCAN-D4": -63.7, "LC-ωPBE-D3(BJ)": -49.4, "ωB97M-V in C-PCM": -61.8}, "energy_without_thermal_terms_by_ωB97M-V_kJ_per_mol": -141.2, "centre": "Zn6", "centre's_charge": 1.57, "centre's_neighbours": [{"atoms": "Zn6–O5", "group": "OH(Ga), which leaves", "length_ang": 2.059, "bond_order": 0.13, "charge": -0.97, "hydrogen_bonds_accepted": 0}, {"atoms": "Zn6–O7", "group": "OH₂", "length_ang": 2.136, "bond_order": 0.11, "charge": -0.83, "hydrogen_bonds_accepted": 0, "angle_from_the_leaving_atom": 91}, {"atoms": "Zn6–O8", "group": "OH₂", "length_ang": 2.147, "bond_order": 0.11, "charge": -0.8, "hydrogen_bonds_accepted": 0, "angle_from_the_leaving_atom": 174}, {"atoms": "Zn6–O9", "group": "OH₂", "length_ang": 2.157, "bond_order": 0.1, "charge": -0.82, "hydrogen_bonds_accepted": 0, "angle_from_the_leaving_atom": 86}, {"atoms": "Zn6–O15", "group": "OH₂", "length_ang": 2.166, "bond_order": 0.1, "charge": -0.82, "hydrogen_bonds_accepted": 0, "angle_from_the_leaving_atom": 98}, {"atoms": "Zn6–O16", "group": "OH₂", "length_ang": 2.154, "bond_order": 0.11, "charge": -0.83, "hydrogen_bonds_accepted": 0, "angle_from_the_leaving_atom": 92}]}, {"point": "saddle 1", "what": "Between the two ends of its descents, Zn6–O14 forms.", "unstable_mode_per_cm": "81i", "that_mode_mostly_changes": ["Zn6–O14"], "free_energy_at_25_C_kJ_per_mol": {"ωB97M-V": -44.6, "PBE0-D3(BJ)": -42.8, "r²SCAN-D4": -52.3, "LC-ωPBE-D3(BJ)": -38.3, "ωB97M-V in C-PCM": -53.5}, "energy_without_thermal_terms_by_ωB97M-V_kJ_per_mol": -133.6, "centre": "Zn6", "centre's_charge": 1.57, "centre's_neighbours": [{"atoms": "Zn6–O5", "group": "OH(Ga), which leaves", "length_ang": 2.042, "bond_order": 0.14, "charge": -0.95, "hydrogen_bonds_accepted": 0}, {"atoms": "Zn6–O7", "group": "OH₂", "length_ang": 2.132, "bond_order": 0.12, "charge": -0.83, "hydrogen_bonds_accepted": 0, "angle_from_the_leaving_atom": 88}, {"atoms": "Zn6–O8", "group": "OH₂", "length_ang": 2.073, "bond_order": 0.13, "charge": -0.84, "hydrogen_bonds_accepted": 0, "angle_from_the_leaving_atom": 104}, {"atoms": "Zn6–O9", "group": "OH₂", "length_ang": 2.096, "bond_order": 0.13, "charge": -0.84, "hydrogen_bonds_accepted": 0, "angle_from_the_leaving_atom": 95}, {"atoms": "Zn6–O14", "group": "O(P)", "length_ang": 2.643, "bond_order": 0.04, "charge": -1.06, "hydrogen_bonds_accepted": 2, "angle_from_the_leaving_atom": 86}, {"atoms": "Zn6–O16", "group": "OH₂", "length_ang": 2.128, "bond_order": 0.12, "charge": -0.81, "hydrogen_bonds_accepted": 0, "angle_from_the_leaving_atom": 153}]}, {"point": "intermediate 1", "what": "an intermediate with the bond whole, and a new group other than water on the metal", "molecules": "GaZnH₁₄PO₁₂ + 2 H₂O", "free_energy_at_25_C_kJ_per_mol": {"ωB97M-V": -77.9, "PBE0-D3(BJ)": -69.6, "r²SCAN-D4": -81.5, "LC-ωPBE-D3(BJ)": -69.8, "ωB97M-V in C-PCM": -87.1}, "energy_without_thermal_terms_by_ωB97M-V_kJ_per_mol": -150.2, "centre": "Zn6", "centre's_charge": 1.57, "centre's_neighbours": [{"atoms": "Zn6–O5", "group": "OH(Ga), which leaves", "length_ang": 2.102, "bond_order": 0.12, "charge": -0.94, "hydrogen_bonds_accepted": 0}, {"atoms": "Zn6–O7", "group": "OH₂", "length_ang": 2.154, "bond_order": 0.1, "charge": -0.83, "hydrogen_bonds_accepted": 0, "angle_from_the_leaving_atom": 89}, {"atoms": "Zn6–O8", "group": "OH₂", "length_ang": 2.133, "bond_order": 0.12, "charge": -0.83, "hydrogen_bonds_accepted": 0, "angle_from_the_leaving_atom": 171}, {"atoms": "Zn6–O9", "group": "OH₂", "length_ang": 2.16, "bond_order": 0.1, "charge": -0.82, "hydrogen_bonds_accepted": 0, "angle_from_the_leaving_atom": 86}, {"atoms": "Zn6–O12", "group": "O(P)", "length_ang": 2.023, "bond_order": 0.13, "charge": -1.13, "hydrogen_bonds_accepted": 0, "angle_from_the_leaving_atom": 97}, {"atoms": "Zn6–O15", "group": "OH₂", "length_ang": 2.192, "bond_order": 0.1, "charge": -0.8, "hydrogen_bonds_accepted": 0, "angle_from_the_leaving_atom": 88}]}, {"point": "saddle 2", "what": "Between the two ends of its descents, Zn6–O5 breaks.", "unstable_mode_per_cm": "57i", "that_mode_mostly_changes": ["O5–Zn6"], "free_energy_at_25_C_kJ_per_mol": {"ωB97M-V": -44.3, "PBE0-D3(BJ)": -53.0, "r²SCAN-D4": -54.4, "LC-ωPBE-D3(BJ)": -46.6, "ωB97M-V in C-PCM": -52.1}, "energy_without_thermal_terms_by_ωB97M-V_kJ_per_mol": -122.2, "centre": "Zn6", "centre's_charge": 1.57, "centre's_neighbours": [{"atoms": "Zn6–O5", "group": "OH(Ga), which leaves", "length_ang": 2.983, "bond_order": 0, "charge": -0.88, "hydrogen_bonds_accepted": 1}, {"atoms": "Zn6–O7", "group": "OH₂", "length_ang": 2.018, "bond_order": 0.15, "charge": -0.83, "hydrogen_bonds_accepted": 0, "angle_from_the_leaving_atom": 77}, {"atoms": "Zn6–O8", "group": "OH₂", "length_ang": 2.046, "bond_order": 0.14, "charge": -0.85, "hydrogen_bonds_accepted": 0, "angle_from_the_leaving_atom": 176}, {"atoms": "Zn6–O9", "group": "OH₂", "length_ang": 1.989, "bond_order": 0.17, "charge": -0.86, "hydrogen_bonds_accepted": 0, "angle_from_the_leaving_atom": 80}, {"atoms": "Zn6–O12", "group": "O(P)", "length_ang": 1.93, "bond_order": 0.18, "charge": -1.15, "hydrogen_bonds_accepted": 0, "angle_from_the_leaving_atom": 76}]}, {"point": "the products' complex", "molecules": "ZnH₁₂PO₉⁺ + GaH₄O₄⁻ + H₂O", "free_energy_at_25_C_kJ_per_mol": {"ωB97M-V": -67.4, "PBE0-D3(BJ)": -61.6, "r²SCAN-D4": -73.1, "LC-ωPBE-D3(BJ)": -59.3, "ωB97M-V in C-PCM": -76.9}, "energy_without_thermal_terms_by_ωB97M-V_kJ_per_mol": -139.9, "centre": "Zn6", "centre's_charge": 1.56, "centre's_neighbours": [{"atoms": "Zn6–O5", "group": "OH(Ga), which leaves", "length_ang": 3.857, "bond_order": 0, "charge": -0.88, "hydrogen_bonds_accepted": 1}, {"atoms": "Zn6–O7", "group": "OH₂", "length_ang": 2.116, "bond_order": 0.12, "charge": -0.84, "hydrogen_bonds_accepted": 0}, {"atoms": "Zn6–O8", "group": "OH₂", "length_ang": 2.197, "bond_order": 0.09, "charge": -0.8, "hydrogen_bonds_accepted": 0}, {"atoms": "Zn6–O9", "group": "OH₂", "length_ang": 2.122, "bond_order": 0.12, "charge": -0.83, "hydrogen_bonds_accepted": 0}, {"atoms": "Zn6–O12", "group": "O(P)", "length_ang": 2.026, "bond_order": 0.14, "charge": -1.14, "hydrogen_bonds_accepted": 0}, {"atoms": "Zn6–O15", "group": "OH₂", "length_ang": 2.17, "bond_order": 0.1, "charge": -0.82, "hydrogen_bonds_accepted": 0}, {"atoms": "Zn6–O16", "group": "OH₂", "length_ang": 2.168, "bond_order": 0.11, "charge": -0.82, "hydrogen_bonds_accepted": 0}], "imaginary_modes_counted_as_real_per_cm": ["40i"]}], "barrier": {"at_25_C_kJ_per_mol": {"ωB97M-V": 33.7, "PBE0-D3(BJ)": 16.5, "r²SCAN-D4": 27.1, "LC-ωPBE-D3(BJ)": 23.2, "ωB97M-V in C-PCM": 35.0}, "range_over_the_methods_kJ_per_mol": 18.5, "that_range_as_percent_of_ωB97M-V's_barrier": 55, "by_ωB97M-V_it_runs": "from intermediate 1 to saddle 2", "its_parts_by_ωB97M-V_kJ_per_mol": {"energy_in_a_vacuum": 16.0, "the_continuum": 12.0, "zero_point_energy": 0.3, "thermal_enthalpy": -6.1, "minus_T_times_entropy": 11.4}, "the_same_rise_by_the_structures'_B3LYP-D4_kJ_per_mol": 18.9}, "rates": [{"celsius": 25, "barrier_by_ωB97M-V_kJ_per_mol": 33.7, "log10_of_the_rate_per_second_with_1_mol_per_L_of_etchant": {"ωB97M-V": 6.9, "PBE0-D3(BJ)": 9.9, "r²SCAN-D4": 8.0, "LC-ωPBE-D3(BJ)": 8.7, "ωB97M-V in C-PCM": 6.7}}, {"celsius": 80, "barrier_by_ωB97M-V_kJ_per_mol": 35.6, "log10_of_the_rate_per_second_with_1_mol_per_L_of_etchant": {"ωB97M-V": 7.6, "PBE0-D3(BJ)": 10.1, "r²SCAN-D4": 8.6, "LC-ωPBE-D3(BJ)": 9.1, "ωB97M-V in C-PCM": 7.4}}, {"celsius": 160, "barrier_by_ωB97M-V_kJ_per_mol": 38.8, "log10_of_the_rate_per_second_with_1_mol_per_L_of_etchant": {"ωB97M-V": 8.3, "PBE0-D3(BJ)": 10.3, "r²SCAN-D4": 9.1, "LC-ωPBE-D3(BJ)": 9.5, "ωB97M-V in C-PCM": 8.1}}], "other_minima": [{"point": "intermediate 2", "what": "an intermediate with the bond whole, and a new group other than water on the metal", "molecules": "GaZnH₁₄PO₁₂ + 2 H₂O", "free_energy_at_25_C_kJ_per_mol": {"ωB97M-V": -50.2, "PBE0-D3(BJ)": -45.5, "r²SCAN-D4": -56.6, "LC-ωPBE-D3(BJ)": -43.7, "ωB97M-V in C-PCM": -48.4}, "energy_without_thermal_terms_by_ωB97M-V_kJ_per_mol": -132.6, "centre": "Zn6", "centre's_charge": 1.57, "centre's_neighbours": [{"atoms": "Zn6–O5", "group": "OH(Ga), which leaves", "length_ang": 2.073, "bond_order": 0.13, "charge": -0.95, "hydrogen_bonds_accepted": 0}, {"atoms": "Zn6–O7", "group": "OH₂", "length_ang": 2.113, "bond_order": 0.12, "charge": -0.83, "hydrogen_bonds_accepted": 0, "angle_from_the_leaving_atom": 91}, {"atoms": "Zn6–O8", "group": "OH₂", "length_ang": 2.117, "bond_order": 0.12, "charge": -0.82, "hydrogen_bonds_accepted": 0, "angle_from_the_leaving_atom": 174}, {"atoms": "Zn6–O9", "group": "OH₂", "length_ang": 2.156, "bond_order": 0.1, "charge": -0.8, "hydrogen_bonds_accepted": 0, "angle_from_the_leaving_atom": 94}, {"atoms": "Zn6–O13", "group": "OH(P)", "length_ang": 2.308, "bond_order": 0.07, "charge": -0.91, "hydrogen_bonds_accepted": 0, "angle_from_the_leaving_atom": 91}, {"atoms": "Zn6–O15", "group": "OH₂", "length_ang": 2.096, "bond_order": 0.13, "charge": -0.84, "hydrogen_bonds_accepted": 0, "angle_from_the_leaving_atom": 87}]}], "ways_into_side_wells": [{"from": "the reactants' complex", "to": "intermediate 2", "point": "saddle 3", "what": "Between the two ends of its descents, Zn6–O13 forms.", "unstable_mode_per_cm": "35i", "that_mode_mostly_changes": ["Zn6–O13"], "free_energy_at_25_C_kJ_per_mol": {"ωB97M-V": -32.4, "PBE0-D3(BJ)": -34.6, "r²SCAN-D4": -40.8, "LC-ωPBE-D3(BJ)": -29.6, "ωB97M-V in C-PCM": -26.4}, "energy_without_thermal_terms_by_ωB97M-V_kJ_per_mol": -120.5, "centre": "Zn6", "centre's_charge": 1.57, "centre's_neighbours": [{"atoms": "Zn6–O5", "group": "OH(Ga), which leaves", "length_ang": 2.031, "bond_order": 0.15, "charge": -0.95, "hydrogen_bonds_accepted": 0}, {"atoms": "Zn6–O7", "group": "OH₂", "length_ang": 2.062, "bond_order": 0.13, "charge": -0.83, "hydrogen_bonds_accepted": 0, "angle_from_the_leaving_atom": 105}, {"atoms": "Zn6–O8", "group": "OH₂", "length_ang": 2.09, "bond_order": 0.14, "charge": -0.83, "hydrogen_bonds_accepted": 0, "angle_from_the_leaving_atom": 155}, {"atoms": "Zn6–O9", "group": "OH₂", "length_ang": 2.087, "bond_order": 0.13, "charge": -0.83, "hydrogen_bonds_accepted": 0, "angle_from_the_leaving_atom": 89}, {"atoms": "Zn6–O13", "group": "OH(P)", "length_ang": 3.296, "bond_order": 0, "charge": -0.91, "hydrogen_bonds_accepted": 0, "angle_from_the_leaving_atom": 87}, {"atoms": "Zn6–O15", "group": "OH₂", "length_ang": 2.132, "bond_order": 0.12, "charge": -0.81, "hydrogen_bonds_accepted": 1, "angle_from_the_leaving_atom": 89}]}, {"from": "intermediate 1", "to": "intermediate 2", "point": "saddle 4", "what": "Between the two ends of its descents, H32 moves from O4 to O14.", "unstable_mode_per_cm": "732i", "that_mode_mostly_changes": ["O14–H32", "O4–H32"], "free_energy_at_25_C_kJ_per_mol": {"ωB97M-V": -51.9, "PBE0-D3(BJ)": -49.8, "r²SCAN-D4": -62.5, "LC-ωPBE-D3(BJ)": -46.5, "ωB97M-V in C-PCM": -55.3}, "energy_without_thermal_terms_by_ωB97M-V_kJ_per_mol": -127.6, "note": "By ωB97M-V, with the thermal terms, it lies under a neighbouring minimum, and so is no barrier from that side.", "centre": "Zn6", "centre's_charge": 1.57, "centre's_neighbours": [{"atoms": "Zn6–O5", "group": "OH(Ga), which leaves", "length_ang": 2.075, "bond_order": 0.12, "charge": -0.95, "hydrogen_bonds_accepted": 0}, {"atoms": "Zn6–O7", "group": "OH₂", "length_ang": 2.16, "bond_order": 0.11, "charge": -0.83, "hydrogen_bonds_accepted": 0, "angle_from_the_leaving_atom": 89}, {"atoms": "Zn6–O8", "group": "OH₂", "length_ang": 2.133, "bond_order": 0.12, "charge": -0.84, "hydrogen_bonds_accepted": 0, "angle_from_the_leaving_atom": 177}, {"atoms": "Zn6–O9", "group": "OH₂", "length_ang": 2.142, "bond_order": 0.11, "charge": -0.82, "hydrogen_bonds_accepted": 0, "angle_from_the_leaving_atom": 92}, {"atoms": "Zn6–O14", "group": "O(P)", "length_ang": 2.188, "bond_order": 0.1, "charge": -1.0, "hydrogen_bonds_accepted": 1, "angle_from_the_leaving_atom": 93}, {"atoms": "Zn6–O15", "group": "OH₂", "length_ang": 2.153, "bond_order": 0.1, "charge": -0.8, "hydrogen_bonds_accepted": 0, "angle_from_the_leaving_atom": 91}], "other_changing_bonds": [{"atoms": "O4–H32", "length_ang": 1.206, "bond_order": 0.41}, {"atoms": "O14–H32", "length_ang": 1.21, "bond_order": 0.41}]}], "net_reaction": {"about": "That bond's reaction with the neutral reagent, between separate molecules in the continuum with no explicit water, each at 1 mol/L but for water, which is pure. The form of [OH][Zn](<-[OH2])(<-[OH2])[O][Ga]([OH])([OH])<-[OH2] that is used has OH(Ga) and OH(Ga)(Zn) in place of the named form's O(Ga)(Zn) and OH₂(Ga), since none was found that is clearly lower by ωB97M-V. The form of O=P(O)(O)[O][Zn]([OH])(<-[OH2])<-[OH2] that is used has O(P) and OH₂(Zn) in place of the named form's OH(P) and OH(Zn), since none was found that is clearly lower by ωB97M-V. Against eight measured equilibria, ωB97M-V's net reactions are 28 kJ/mol (109%) too favourable for the four in which HF replaces a borate's OH, and 6 (47%) off on average for the rest.", "smiles": "O=P(O)(O)O + [OH][Zn](<-[OH2])(<-[OH2])[O][Ga]([OH])([OH])<-[OH2] >> O=P(O)(O)[O][Zn]([OH])(<-[OH2])<-[OH2] + [OH][Ga]([OH])([OH])<-[OH2]", "free_energy_at_25_C_kJ_per_mol": {"ωB97M-V": -7.8, "PBE0-D3(BJ)": -5.7, "r²SCAN-D4": -1.4, "LC-ωPBE-D3(BJ)": -9.7, "CCSD(T)": -10.0, "ωB97M-V in C-PCM": 27.5}, "energy_without_thermal_terms_by_ωB97M-V_kJ_per_mol": 0.1}, "other_saddles_or_held_points": {"about": "These are the structures' own B3LYP-D4 energies, with no thermal terms, above the reactants' complex. None is on the paths above.", "list": [{"between": ["the products' complex", "intermediate 2"], "is_a_saddle": true, "energy_kJ_per_mol": 36.7, "changing_bonds_ang": ["O–Zn 2.87"]}]}, "starts_in_the_search": 11440, "series": ["Zn(OH)(H₂O)₂ bound to a metal through O, in which what changes is the group that leaves", "Zn(OH)(H₂O)₂–OGa(OH)₂(H₂O) with each etchant"], "structures_ang": {"the separate cluster": ["O -1.766 -0.683 -3.042", "Zn -0.853 -0.131 -1.487", "O -1.655 1.372 -0.321", "O 0.998 0.694 -1.856", "O -0.300 -1.306 0.049", "Ga 0.773 -0.483 1.394", "O -0.470 0.799 1.933", "O 1.454 -1.656 2.628", "O 2.139 0.405 0.481", "H -2.630 -1.054 -2.815", "H -1.282 1.260 0.613", "H -2.621 1.342 -0.241", "H 1.544 0.648 -1.005", "H 0.982 1.625 -2.127", "H -0.065 1.530 2.424", "H 0.753 -2.093 3.135", "H 0.032 -2.173 -0.229", "H 2.968 -0.097 0.465"], "the reactants' complex": ["O 0.812 -2.480 2.295", "Ga -0.450 -1.840 1.093", "O 0.147 -2.455 -0.584", "O -2.264 -1.995 1.413", "O -0.272 0.011 0.911", "Zn -1.201 0.957 -0.664", "O -1.054 2.840 0.336", "O -2.329 1.997 -2.167", "O -3.053 0.329 0.247", "O 3.181 -1.507 1.563", "P 3.252 -0.666 0.205", "O 2.333 0.543 0.329", "O 2.661 -1.629 -0.929", "O 4.685 -0.401 -0.106", "O -1.280 -0.731 -2.018", "O 0.689 1.413 -1.592", "O 1.491 2.982 1.245", "H 0.602 -2.253 3.214", "H 0.080 -3.413 -0.711", "H -2.637 -2.848 1.143", "H 0.687 0.229 0.846", "H -0.139 2.921 0.725", "H -2.119 2.943 -2.219", "H -2.193 1.654 -3.065", "H -2.912 -0.564 0.666", "H -3.777 0.215 -0.388", "H 2.274 -1.840 1.852", "H -1.663 2.904 1.088", "H 1.709 -1.931 -0.805", "H -0.754 -1.477 -1.613", "H -2.181 -1.074 -2.118", "H 0.801 0.926 -2.423", "H 1.408 1.081 -0.987", "H 1.562 3.040 2.210", "H 1.905 2.119 1.007"], "saddle 1": ["O 3.540 1.098 -1.368", "Ga 1.897 0.283 -1.217", "O 2.010 -1.554 -0.855", "O 0.828 0.673 -2.695", "O 0.801 0.976 0.142", "Zn -1.223 0.752 0.294", "O -1.075 1.552 2.264", "O -1.969 2.508 -0.517", "O -1.431 -0.229 -1.547", "O 1.745 -2.137 1.661", "P 0.510 -1.485 2.410", "O 0.848 -0.130 2.972", "O 0.330 -2.454 3.678", "O -0.714 -1.532 1.522", "O -0.449 3.040 -2.623", "O -2.969 -0.251 0.985", "O -0.518 -2.694 -0.919", "H 4.177 0.729 -0.738", "H 2.799 -1.969 -1.233", "H 1.179 0.358 -3.540", "H -0.710 0.095 -2.147", "H -1.887 1.431 2.781", "H -1.952 3.254 0.103", "H -1.410 2.786 -1.304", "H -1.204 -1.188 -1.408", "H 1.207 0.898 1.021", "H 1.854 -1.893 0.677", "H 0.194 3.746 -2.460", "H -0.651 -2.432 0.025", "H 0.089 2.206 -2.697", "H -0.383 0.981 2.704", "H -3.500 -0.639 0.271", "H -2.455 -0.994 1.374", "H 0.418 -2.422 -1.066", "H 0.074 -3.364 3.448"], "intermediate 1": ["O 0.161 -0.261 4.386", "Ga 0.172 -0.438 2.554", "O -1.420 -1.258 2.000", "O 1.686 -1.344 1.911", "O 0.072 1.170 1.593", "Zn -0.466 1.188 -0.439", "O 1.487 1.959 -0.925", "O -1.236 1.444 -2.411", "O -2.408 0.505 0.215", "O 0.023 -2.700 -2.406", "P 0.079 -2.135 -1.020", "O 0.263 -0.641 -0.902", "O 1.279 -2.828 -0.225", "O -1.253 -2.575 -0.259", "O -1.095 3.272 -0.178", "O -0.802 -0.665 -4.034", "O 3.211 0.413 0.464", "H 1.045 -0.065 4.731", "H -1.346 -2.136 0.645", "H 2.690 -0.243 0.995", "H -2.224 -0.162 0.927", "H 1.624 2.873 -0.635", "H -1.070 0.664 -3.012", "H -0.871 2.214 -2.872", "H -2.863 0.013 -0.486", "H 0.862 1.717 1.720", "H -1.899 -1.701 2.716", "H -1.147 3.504 0.763", "H 1.487 -2.321 0.624", "H -1.984 3.445 -0.529", "H 2.157 1.413 -0.427", "H -0.517 -1.445 -3.489", "H -1.613 -0.950 -4.481", "H 3.755 -0.122 -0.133", "H 2.164 -1.804 2.618"], "saddle 2": ["O 0.686 0.033 4.208", "Ga 0.729 -0.573 2.467", "O -1.066 -0.792 1.937", "O 1.661 -2.178 2.204", "O 1.451 0.610 1.227", "Zn -0.180 0.463 -1.266", "O 1.077 1.992 -1.656", "O -1.174 0.414 -3.054", "O -1.602 0.935 0.042", "O -0.246 -3.487 -2.089", "P 0.052 -2.662 -0.876", "O 0.645 -1.276 -1.141", "O 1.069 -3.446 0.047", "O -1.293 -2.487 -0.045", "O 1.303 3.146 0.709", "O -1.391 3.478 0.826", "O -1.188 -1.992 -4.125", "H 1.578 0.136 4.570", "H -1.225 -1.867 0.753", "H 1.589 -2.773 2.965", "H -1.566 1.880 0.363", "H 0.780 2.573 -2.375", "H -2.094 0.722 -3.013", "H -1.196 -0.497 -3.485", "H -1.495 0.347 0.847", "H 2.248 0.247 0.814", "H -1.674 -0.953 2.674", "H 1.422 2.207 1.052", "H 1.317 -2.954 0.916", "H 2.058 3.667 1.019", "H 1.228 2.574 -0.855", "H -0.406 3.511 0.893", "H -1.716 3.640 1.725", "H -0.821 -2.586 -3.415", "H -0.560 -2.052 -4.861"], "the products' complex": ["O 0.681 0.552 4.893", "Ga 0.886 0.151 3.099", "O -0.854 -0.221 2.473", "O 1.984 -1.331 2.777", "O 1.621 1.529 2.083", "Zn -0.309 0.880 -1.194", "O 1.315 2.033 -0.476", "O -1.113 2.731 -2.060", "O -1.542 1.343 0.469", "O 0.043 -3.097 -1.316", "P 0.270 -2.183 -0.148", "O 0.647 -0.744 -0.448", "O 1.420 -2.809 0.750", "O -1.050 -2.181 0.749", "O 0.612 0.626 -3.142", "O -2.015 -0.179 -2.010", "O -0.497 -1.814 -3.573", "H 1.532 0.718 5.325", "H -1.023 -1.461 1.458", "H 2.025 -1.908 3.555", "H -1.444 2.267 0.747", "H 1.166 2.987 -0.550", "H -2.062 2.845 -1.888", "H -1.033 2.729 -3.028", "H -1.309 0.792 1.273", "H 1.557 2.374 2.553", "H -1.498 -0.263 3.196", "H 1.580 0.620 -3.075", "H 1.661 -2.229 1.561", "H 0.361 -0.277 -3.458", "H 1.440 1.848 0.508", "H -1.686 -0.849 -2.656", "H -2.465 -0.688 -1.318", "H -0.258 -2.392 -2.794", "H -0.645 -2.396 -4.332"], "intermediate 2": ["O -0.437 0.572 4.300", "Ga -0.306 0.539 2.474", "O 1.071 1.658 1.864", "O -1.870 0.889 1.504", "O 0.231 -1.079 1.672", "Zn 0.287 -1.248 -0.394", "O 2.392 -1.420 -0.342", "O 0.254 -1.211 -2.510", "O 0.167 -3.401 -0.357", "O -1.511 2.401 -0.601", "P -0.235 2.064 -1.496", "O -0.646 1.269 -2.719", "O 0.616 1.027 -0.594", "O 0.535 3.320 -1.738", "O -1.802 -1.093 -0.342", "O 3.333 0.187 1.578", "O -2.916 -0.158 -2.637", "H -1.235 0.118 4.610", "H 1.025 2.581 2.155", "H -2.626 1.155 2.049", "H 1.045 -1.426 2.067", "H 2.807 -1.177 -1.184", "H -0.043 -0.283 -2.738", "H 1.134 -1.314 -2.905", "H -0.675 -3.743 -0.698", "H 0.853 -3.845 -0.881", "H -1.671 1.808 0.204", "H 2.793 -0.810 0.342", "H 0.891 1.401 0.310", "H -2.248 -0.793 -1.177", "H -2.024 -0.411 0.339", "H 4.078 0.744 1.307", "H 2.580 0.812 1.737", "H -3.691 0.396 -2.463", "H -2.156 0.473 -2.736"], "saddle 3": ["O 0.484 1.261 3.881", "Ga 0.182 1.023 2.088", "O 1.327 2.105 1.082", "O -1.570 1.273 1.483", "O 0.556 -0.709 1.437", "Zn 0.247 -1.338 -0.470", "O -0.140 -3.359 -0.327", "O -0.035 -1.103 -2.528", "O 2.316 -1.403 -0.735", "O -1.545 2.880 -0.617", "P -0.818 2.294 -1.914", "O -1.550 1.049 -2.404", "O 0.614 1.801 -1.403", "O -0.684 3.404 -2.906", "O -1.764 -0.643 -0.340", "O 3.516 0.703 0.345", "O -2.805 -3.202 -0.225", "H -0.145 0.760 4.422", "H 1.408 3.012 1.410", "H -2.208 1.490 2.179", "H 1.413 -1.027 1.758", "H 0.271 -3.791 0.439", "H -0.569 -0.264 -2.654", "H 0.786 -0.978 -3.030", "H 2.618 -1.464 -1.654", "H 2.795 -0.616 -0.335", "H -1.593 2.267 0.179", "H -1.126 -3.482 -0.225", "H 0.872 2.014 -0.450", "H -1.888 -0.043 -1.125", "H -1.852 -0.022 0.434", "H 4.028 0.466 1.133", "H 2.771 1.270 0.676", "H -3.237 -3.401 0.620", "H -2.673 -2.226 -0.226"], "saddle 4": ["O 0.721 -2.469 -1.913", "Ga 1.704 -0.932 -2.278", "O 2.893 -1.139 -3.645", "O 0.424 0.475 -2.509", "O 2.325 -0.433 -0.578", "Zn 0.931 -0.242 0.948", "O 0.570 -2.367 0.821", "O -0.500 -0.171 2.528", "O 1.182 1.884 1.026", "O -1.855 -1.782 -1.694", "P -2.043 -0.794 -0.443", "O -3.268 0.035 -0.722", "O -2.062 -1.595 0.848", "O -0.731 0.093 -0.436", "O 2.471 -0.530 2.424", "O -1.194 2.464 2.165", "O -3.254 2.467 0.427", "H 0.961 -3.235 -2.456", "H 3.366 -0.317 -3.846", "H -0.143 0.381 -3.291", "H 0.703 -2.608 -0.130", "H -0.410 -2.397 0.932", "H -1.237 -0.690 2.116", "H -0.839 0.755 2.574", "H 2.935 0.320 -0.601", "H 1.279 2.265 0.139", "H -0.918 -2.125 -1.797", "H 0.346 2.270 1.394", "H -1.963 2.505 1.532", "H 3.331 -0.155 2.171", "H 2.262 -0.129 3.284", "H -0.245 0.358 -1.512", "H -1.350 3.149 2.832", "H -3.120 3.109 -0.286", "H -3.270 1.577 -0.023"]}, "run_times": ["search by a learned potential (OrbMol-v2) plus a model of solvation (35 atoms): 1,120 s on 32 vCPUs (AMD EPYC).", "convergence of saddles, with the descents to their ends, by B3LYP-D4 in C-PCM water, in PySCF, 8 runs (35 atoms): 933 to 7,453 s each on 16 vCPUs (AMD EPYC, Intel Xeon).", "relaxation of the lowest candidates by B3LYP-D4 in C-PCM water, in PySCF, 7 runs (35 atoms): 243 to 1,209 s each on 16 vCPUs (AMD EPYC, Intel Xeon).", "search by a learned potential (OrbMol-v2) plus a model of solvation, 10 runs (16 to 35 atoms): 66 to 2,020 s each on 16 vCPUs (AMD EPYC, Intel Xeon).", "vibrations by B3LYP-D4 in C-PCM water, in PySCF, 18 runs (35 atoms): 699 to 1,684 s each on 32 vCPUs (AMD EPYC, Intel Xeon).", "def2-TZVPD single points in PySCF, in four functionals in SMD water, and in ωB97M-V also in C-PCM and a vacuum, 14 runs (35 atoms): 722 to 1,367 s each on 16 vCPUs (AMD EPYC, Intel Xeon).", "relaxation of the lowest candidates by B3LYP-D4 in C-PCM water, in PySCF, 6 runs (16 to 18 atoms): 119 to 632 s each on 8 vCPUs (AMD EPYC, Intel Xeon).", "vibrations by B3LYP-D4 in C-PCM water, in PySCF, 4 runs (16 to 18 atoms): 212 to 367 s each on 16 vCPUs (AMD EPYC).", "relaxation of the lowest candidates by B3LYP-D4 in C-PCM water, in PySCF, 4 runs (8 to 17 atoms): 66 to 276 s each on 4 vCPUs (AMD EPYC, Intel Xeon).", "def2-TZVPD single points in PySCF, in four functionals in SMD water, and in ωB97M-V also in C-PCM and a vacuum, 6 runs (8 to 18 atoms): 104 to 398 s each on 4 vCPUs (AMD EPYC, Intel Xeon).", "search by a learned potential (OrbMol-v2) plus a model of solvation, 2 runs (8 to 10 atoms): 161 to 220 s each on 4 vCPUs (AMD EPYC).", "vibrations by B3LYP-D4 in C-PCM water, in PySCF, 2 runs (8 to 10 atoms): 79 to 166 s each on 4 vCPUs (AMD EPYC)."]}